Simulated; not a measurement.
{"formula": "C6H2Cl4", "space_group": "P2_1/c", "property": "electric field gradients and quadrupole couplings", "method": {"name": "r²SCAN+rVV10", "program": "dft", "known_error": "In our tests on 74 crystals, 83 quadrupole couplings of various elements lay typically 10% from the measured ones, and within 25% four times in five, though small ones can be far off."}, "notes": ["The gradients are for atoms at rest. Vzz is the tensor's principal value of largest size. A coupling is the size of eQVzz/h, for the isotope's tabulated quadrupole moment Q (Stone, IAEA, INDC(NDS)-0833, 2021). A site's number counts its element's sites in the structure's order.", "Our tests had no ²H. Where water or a CH₃, NH₃ or NH₄ group turns, a measured coupling is an average, and can be far smaller.", "The remaining notes are on the crystal's structure and ground state.", "In a crystal of molecules, the gap in r²SCAN+rVV10 was typically 35 to 45% narrower than by G₀W₀ in our tests."], "caution": "Some of these results are doubtful; see the notes after them.", "structure": {"cell": {"a": 3.755, "b": 14.812, "c": 13.16, "beta": 89.09}, "sites": [["C", "4e", 0.0961, 0.126, 0.1963], ["C", "4e", 0.1386, 0.2158, 0.1683], ["C", "4e", 0.1988, 0.0969, 0.2925], ["C", "4e", 0.2822, 0.2231, 0.736], ["C", "4e", 0.3437, 0.1588, 0.361], ["C", "4e", 0.3834, 0.249, 0.332], ["H", "4e", 0.0592, 0.2372, 0.0934], ["H", "4e", 0.3172, 0.153, 0.7151], ["Cl", "4e", 0.0794, 0.5504, 0.3885], ["Cl", "4e", 0.1444, 0.5139, 0.827], ["Cl", "4e", 0.4432, 0.6732, 0.5852], ["Cl", "4e", 0.475, 0.1227, 0.4784]], "relaxed_in": "r²SCAN+rVV10", "starting_structure": "a measured one from the Crystallography Open Database"}, "values": {"sites": {"C1": {"Vzz_1e21_V_per_m2": -2.77, "asymmetry": 0.89}, "C2": {"Vzz_1e21_V_per_m2": 2.54, "asymmetry": 0.3}, "C3": {"Vzz_1e21_V_per_m2": 2.7, "asymmetry": 0.74}, "C4": {"Vzz_1e21_V_per_m2": 2.46, "asymmetry": 0.3}, "C5": {"Vzz_1e21_V_per_m2": 2.59, "asymmetry": 0.77}, "C6": {"Vzz_1e21_V_per_m2": -2.76, "asymmetry": 0.88}, "H1": {"Vzz_1e21_V_per_m2": 2.85, "asymmetry": 0.07, "isotope": "2H", "quadrupole_coupling_size_MHz": 0.197, "highest_NQR_line_MHz": 0.151}, "H2": {"Vzz_1e21_V_per_m2": 2.86, "asymmetry": 0.07, "isotope": "2H", "quadrupole_coupling_size_MHz": 0.197, "highest_NQR_line_MHz": 0.151}, "Cl1": {"Vzz_1e21_V_per_m2": 36.8, "asymmetry": 0.15, "Vzz_axis": "towards a neighbouring C", "isotope": "35Cl", "quadrupole_coupling_size_MHz": 72.6, "highest_NQR_line_MHz": 36.4}, "Cl2": {"Vzz_1e21_V_per_m2": 37.2, "asymmetry": 0.19, "Vzz_axis": "towards a neighbouring C", "isotope": "35Cl", "quadrupole_coupling_size_MHz": 73.5, "highest_NQR_line_MHz": 37.0}, "Cl3": {"Vzz_1e21_V_per_m2": 36.8, "asymmetry": 0.14, "Vzz_axis": "towards a neighbouring C", "isotope": "35Cl", "quadrupole_coupling_size_MHz": 72.7, "highest_NQR_line_MHz": 36.5}, "Cl4": {"Vzz_1e21_V_per_m2": 37.3, "asymmetry": 0.19, "Vzz_axis": "towards a neighbouring C", "isotope": "35Cl", "quadrupole_coupling_size_MHz": 73.7, "highest_NQR_line_MHz": 37.1}}}, "ground_state": {"method": "r²SCAN+rVV10", "program": "dft", "energy_above_hull_meV_per_atom": 170, "magnetic_order": "none"}, "notes_on_the_results": {"notes": ["By Löwdin's projections, Cl2's p orbital along the axis of Vzz holds 1.25 electrons, and the two across it 1.93 each on average; Cl3's p orbital along the axis of Vzz holds 1.25 electrons, and the two across it 1.93 each on average; Cl4's p orbital along the axis of Vzz holds 1.25 electrons, and the two across it 1.93 each on average. These counts move charge from anions to cations, so they compare only between sites with like neighbours, and to about 0.03 electron. In our tests such counts followed large changes of a gradient, but not always those of about 10%.", "Where the asymmetry is near 1, Vzz's sign and axis say little.", "The remaining notes are on the crystal's structure and ground state.", "Its volume ends 6% smaller than in the measured structure from which it began. The calculation leaves out thermal and zero-point expansion.", "Another structure of this formula, in space group P2_1/c too, made of separate C₆H₂Cl₄ molecules whose atoms are bonded differently, lies 11 meV per atom below the crystal."]}, "run_times": {"this_property": ["r²SCAN+rVV10 single point with electric field gradients (48 atoms, 56 k-points): 20 s on 16 vCPUs (Intel Xeon).", "r²SCAN+rVV10 single point (48 atoms, 56 k-points): 60 s on 16 vCPUs (Intel Xeon).", "Together these used 21 vCPU-minutes."]}}